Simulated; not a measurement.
{"formula": "Bi3O3(PO4)", "space_group": "C2/m", "property": "band gap", "method": {"name": "HSE06, without phonons or spin–orbit coupling, but for the values that name the coupling", "program": "dft", "known_error": "In our tests on 56 compounds of Tl, Pb or Bi, HSE06 without spin–orbit coupling missed the measured gap by 0.5 eV on average, and was usually too wide."}, "notes": ["The change that spin–orbit coupling makes to the gap is from HSE06 made self-consistent with it.", "HSE06's band edges weren't searched for again with the coupling, so its gap with that may really be narrower.", "In our tests on 16 gaps under 4 eV, HSE06 with the coupling was 0.2 eV narrower than measured on average, and it can be 1 eV narrower in an ionic crystal.", "Coordinates of k are in the reciprocal axes of the conventional cell."], "caution": "The crystal's structure or ground state is in some doubt; see the notes after the results.", "structure": {"cell": {"a": 12.803, "b": 13.483, "c": 11.868, "beta": 108.93}, "sites": [["Bi", "4g", 0, 0.1723, 0], ["Bi", "8j", 0.0027, 0.1663, 0.3129], ["Bi", "8j", 0.1492, 0.3383, 0.5539], ["Bi", "8j", 0.1755, 0.3432, 0.2305], ["Bi", "8j", 0.1738, 0.3464, 0.8944], ["P", "4i", 0.178, 0, 0.8761], ["P", "4i", 0.162, 0, 0.2582], ["P", "4i", 0.4798, 0, 0.6753], ["O", "4h", 0, 0.2332, 0.5], ["O", "4i", 0.1077, 0, 0.3573], ["O", "4i", 0.173, 0, 0.7448], ["O", "4i", 0.2998, 0, 0.9599], ["O", "4i", 0.2883, 0, 0.3136], ["O", "4i", 0.3527, 0, 0.6405], ["O", "4i", 0.4643, 0, 0.1893], ["O", "8j", -0.0043, 0.2752, 0.1632], ["O", "8j", 0.0091, 0.4039, 0.6207], ["O", "8j", 0.1227, 0.0955, 0.9002], ["O", "8j", 0.1267, 0.0956, 0.1841], ["O", "8j", 0.1688, 0.2483, 0.7208], ["O", "8j", 0.169, 0.2663, 0.0556], ["O", "8j", 0.1644, 0.2492, 0.3812]], "relaxed_in": "r²SCAN", "starting_structure": "a calculated one from the Alexandria database"}, "values": {"band_gap_eV": 3.52, "gap_type": "indirect", "valence_top_at": "zone-boundary point k = (0, 0, 0.5)", "conduction_bottom_at": "zone-boundary point k = (0, 1, 0)", "least_direct_gap_eV": 3.68, "least_direct_gap_at": "Γ", "band_gap_with_spin_orbit_eV": 3.02, "least_direct_gap_with_spin_orbit_eV": 3.32}, "ground_state": {"method": "r²SCAN", "program": "dft", "energy_above_hull_meV_per_atom": 0, "band_gap_eV": 2.79, "band_gap_with_spin_orbit_eV": 2.31, "magnetic_order": "none"}, "notes_on_the_results": {"notes": ["The remaining notes are on the crystal's structure and ground state.", "The crystal's relaxation moved far from the starting structure.", "The ground state's band edges weren't searched for again with spin–orbit coupling, so its gap with that may be too wide."]}, "run_times": {"this_property": ["HSE06 single point with band energies, 2 runs (66 atoms, 9 k-points): 67 s (bands at 5 k-points) and 82 s (bands at 2 k-points) on 32 vCPUs (Intel Xeon).", "HSE06+SOC single point with band energies (66 atoms, 9 k-points, bands at 2 k-points): 17 min on 32 vCPUs (Intel Xeon).", "Together these used 10 vCPU-hours."]}}